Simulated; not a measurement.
{"material": "amorphous SiO₂/largely crystalline HfO₂ with an oxide layer of 75% La and 25% Tc", "family": "dipole layers between amorphous silica and largely crystalline hafnia", "design": {"dopant": "La", "codopant": "Tc", "share": 25}, "added_cations_1e14_per_cm2": {"La": 5.44, "Tc": 1.81}, "method": "Learned potentials made this structure. NEP89 quenched the two films, and PET-MAD relaxed them, and then, with every mass set to 25 u, melted the middle of the stack at 5000 K, held it at 3200 K for 4.5 ps, cooled it to 1400 K in 9 ps and then to 100 K, and relaxed it. r²SCAN at 500 eV (PAW, Γ point, dipole correction) then relaxed it for up to 12 steps, towards 0.12 eV/Å. Atoms tagged 0 stayed where the potentials put them, and those tagged 2 moved as one body. The undoped stacks' and crystalline oxides' values were calculated beforehand in the DFT code, with the same PAW files. A threshold shift is the vacuum step of a blank, which is the same stack with a layer of HfO₂, less this stack's. In trials with Tc alone, no chain of bonds joined the silica to the hafnia in 8 of 11 cells. The shift of such a cell is that of two separate faces with the oxide between them, and not of a bonded gate stack.", "check_against_measurements": "This method missed its check: for six elements, differences between mean shifts were 0.32 V off, where 0.25 was allowed and predicting no change gives 0.44. That supports a large change's direction, and not its size. The other quantities are unchecked. No measured shift was compared for Tc.", "limits": "There is no silicon channel, gate metal or fixed charge, and the layer was put at the interface by hand. The potentials have no explicit long-range electrostatics. PET-MAD's energies favour large dipoles more than r²SCAN's do, so it probably exaggerates differences between layers. The slab's free faces can set its gap. The melt's height is fixed by an assumed volume for each oxide, which the added thickness mostly repeats.", "note": "This is one small glass. Its step scatters from glass to glass by 0.6 to 1.2 V, depending on the layer, so only the mean of many is a prediction. A state's shares are as the DFT code divides it among the atoms, and another division would give other shares.", "zero_of_the_shifts": "The blank only adds HfO₂ to HfO₂, which should shift nothing, yet its vacuum step lies 0.26 ± 0.05 V from that of the stack with no layer, for an unknown cause. So the zero of these shifts is unsure by about that much, and those from the blank were mostly more negative than the measured ones.", "threshold_shift_of_all_cells_V": {"mean": -0.511, "standard_error": 0.071, "cells": 113, "mean_from_the_stack_with_no_layer": -0.247}, "r2SCAN": {"vacuum_step_hafnia_less_silica_eV": -1.35, "slab_gap_eV": 1.393, "highest_filled_state_shares": {"O": 0.9, "Si": 0.01, "Hf": 0.01, "La": 0.07, "Tc": 0.0}, "lowest_empty_state_shares": {"O": 0.44, "Si": 0.0, "Hf": 0.02, "La": 0.02, "Tc": 0.52}, "threshold_shift_V": 0.553, "largest_force_left_eV_per_angstrom": 0.387, "dopants": {"La": {"effective_coordination_number": 4.81, "oxygen_bond_angstrom": 2.412, "share_of_its_oxygens_on_Si": 0.33, "share_of_its_oxygens_on_Hf": 0.54}, "Tc": {"effective_coordination_number": 4.14, "oxygen_bond_angstrom": 1.737, "share_of_its_oxygens_on_Si": 0.22, "share_of_its_oxygens_on_Hf": 0.22}}, "Si_O_Si_bridges": 43, "oxygens_on_one_Si": 10, "O_O_bonds": 0}, "structure_from_the_learned_potentials": {"cell_angstrom": [10.5, 10.5, 30.0], "elements": "O Si O O Si O O O Si O O O Si Si O O Si O O Si Si Si O O O O O O O Si Si O O Si O Si Si O Si O O O O O O O Si O O Si O Si O Si O Si O O O Si O O O Si O O Si Si O O O O O O Hf O O Hf O Hf O Hf O O Hf O O O O O O Hf O O Hf Hf O O Hf O Hf O O O O O O Hf Hf Hf O Hf O Hf Hf O Hf O O O O Hf O O O Hf Hf O O Hf O O O Hf O O Hf O O O Hf O O O O O O O La O O Tc La La O O O La O O O Tc O O O La La O", "tags": "111010011110011110000000011011011100110100001000111110100110100100001011222122221211212122112121111122112111112221121122112212211222121112221221111111111111111111111111", "positions_angstrom": [[0.246, 8.281, 12.719], [9.645, 9.27, 12.057], [5.965, 6.152, 9.088], [5.727, 4.44, 7.269], [3.179, 7.309, 11.198], [9.86, 3.636, 5.87], [4.069, 10.345, 7.608], [7.383, 8.029, 10.331], [1.985, 1.615, 10.907], [7.019, 3.944, 9.74], [5.974, 7.56, 12.59], [3.89, 1.062, 5.266], [5.192, 7.603, 6.054], [6.016, 1.163, 11.018], [0.74, 4.954, 9.933], [3.252, 5.682, 8.951], [1.666, 6.047, 9.208], [2.062, 2.992, 5.618], [9.553, 6.292, 6.028], [6.739, 4.906, 8.427], [4.602, 10.347, 6.063], [10.162, 10.208, 6.495], [0.714, 2.523, 7.806], [4.682, 3.587, 5.181], [3.867, 2.398, 7.524], [8.188, 8.872, 12.623], [4.631, 6.605, 14.882], [0.279, 1.008, 5.698], [8.879, 2.262, 8.908], [8.503, 8.657, 9.334], [3.622, 2.554, 5.904], [1.785, 7.256, 10.314], [0.181, 5.036, 12.709], [6.803, 8.617, 11.735], [6.201, 0.14, 6.23], [4.479, 6.776, 8.897], [1.688, 8.204, 13.47], [0.537, 1.268, 10.208], [4.22, 1.172, 8.55], [5.128, 1.961, 12.096], [7.399, 4.626, 5.293], [4.439, 8.884, 5.356], [8.222, 4.952, 7.74], [5.248, 6.187, 5.259], [6.026, 10.067, 11.515], [1.017, 6.368, 7.735], [5.783, 4.693, 5.677], [9.318, 7.638, 8.363], [9.393, 3.576, 11.091], [0.403, 4.208, 11.357], [3.655, 5.92, 11.834], [3.149, 5.945, 15.05], [2.38, 0.703, 12.142], [8.778, 4.847, 6.194], [7.533, 1.746, 11.087], [7.301, 9.563, 6.733], [8.658, 9.953, 5.954], [1.644, 3.131, 11.465], [3.058, 1.374, 9.688], [10.303, 7.266, 7.119], [5.585, 1.206, 9.426], [10.142, 0.188, 8.05], [4.367, 7.405, 7.424], [8.218, 2.928, 10.213], [7.586, 9.566, 8.336], [0.325, 8.695, 6.465], [10.347, 1.604, 8.817], [0.586, 2.57, 6.19], [9.2, 0.439, 15.436], [6.732, 8.081, 6.331], [9.563, 9.309, 10.436], [4.282, 7.846, 10.104], [8.745, 9.512, 22.804], [5.245, 6.789, 23.003], [1.746, 8.263, 24.389], [2.865, 8.198, 17.758], [3.487, 1.867, 24.813], [10.492, 0.426, 23.283], [5.238, 4.259, 22.807], [10.492, 5.675, 23.29], [6.147, 9.555, 14.478], [5.248, 8.262, 24.394], [10.443, 5.692, 21.227], [3.096, 3.044, 20.395], [6.993, 0.425, 23.29], [8.451, 7.339, 15.443], [6.991, 1.864, 24.818], [6.563, 2.819, 20.785], [10.495, 9.558, 24.756], [1.743, 6.788, 23.001], [1.675, 9.998, 19.476], [1.33, 6.704, 17.937], [1.742, 1.539, 22.997], [1.234, 4.766, 18.66], [8.739, 3.011, 24.394], [1.146, 8.769, 20.789], [7.074, 0.025, 21.023], [8.889, 4.542, 19.292], [6.487, 7.568, 14.676], [1.82, 9.471, 14.469], [1.74, 3.011, 24.39], [6.998, 9.558, 24.766], [1.962, 6.816, 14.274], [0.421, 3.076, 20.622], [3.495, 7.119, 24.813], [7.335, 5.436, 21.148], [0.793, 8.134, 16.439], [8.374, 3.426, 20.863], [5.11, 10.055, 20.491], [1.74, 1.452, 20.254], [10.492, 1.864, 24.814], [3.493, 5.676, 23.288], [8.744, 6.789, 23.002], [10.278, 3.297, 18.355], [1.698, 4.757, 20.655], [8.742, 1.542, 23.001], [8.807, 6.46, 20.138], [10.165, 3.809, 16.462], [3.497, 9.561, 24.765], [10.496, 7.116, 24.817], [3.542, 5.453, 21.218], [8.356, 8.003, 17.378], [5.25, 9.509, 22.808], [5.243, 1.538, 23.004], [1.879, 0.309, 16.826], [8.746, 8.262, 24.391], [6.992, 5.674, 23.291], [1.405, 2.085, 18.359], [1.753, 7.054, 19.869], [3.492, 0.425, 23.287], [6.983, 4.307, 24.768], [1.749, 9.51, 22.804], [6.368, 8.12, 16.74], [5.239, 3.013, 24.393], [0.061, 0.33, 21.168], [9.694, 8.434, 20.389], [8.791, 10.417, 20.04], [8.734, 4.261, 22.81], [6.997, 7.115, 24.819], [1.74, 4.26, 22.807], [4.891, 3.951, 20.626], [10.485, 4.307, 24.764], [3.488, 4.31, 24.765], [7.386, 7.252, 18.969], [8.901, 2.664, 13.894], [2.904, 8.405, 12.388], [4.71, 8.223, 20.266], [5.039, 4.753, 18.895], [2.681, 2.881, 16.302], [8.426, 9.841, 18.129], [8.941, 1.87, 19.438], [2.268, 9.25, 16.396], [5.02, 6.98, 18.497], [9.36, 5.255, 14.551], [4.285, 1.574, 15.533], [7.086, 5.493, 14.04], [3.331, 4.412, 14.521], [5.192, 4.77, 12.924], [0.956, 1.858, 14.605], [5.19, 0.071, 18.612], [2.64, 5.766, 16.596], [9.894, 1.313, 14.168], [9.946, 0.296, 12.673], [3.438, 0.473, 21.179], [9.814, 6.795, 18.188], [4.117, 0.18, 13.483], [5.992, 0.092, 16.579], [3.915, 9.275, 15.773]]}, "structure_after_r2SCAN": {"cell_angstrom": [10.5, 10.5, 30.0], "elements": "O Si O O Si O O O Si O O O Si Si O O Si O O Si Si Si O O O O O O O Si Si O O Si O Si Si O Si O O O O O O O Si O O Si O Si O Si O Si O O O Si O O O Si O O Si Si O O O O O O Hf O O Hf O Hf O Hf O O Hf O O O O O O Hf O O Hf Hf O O Hf O Hf O O O O O O Hf Hf Hf O Hf O Hf Hf O Hf O O O O Hf O O O Hf Hf O O Hf O O O Hf O O Hf O O O Hf O O O O O O O La O O Tc La La O O O La O O O Tc O O O La La O", "tags": "111010011110011110000000011011011100110100001000111110100110100100001011222122221211212122112121111122112111112221121122112212211222121112221221111111111111111111111111", "positions_angstrom": [[0.12, 8.141, 12.591], [9.601, 9.248, 12.001], [5.969, 6.16, 9.077], [5.727, 4.44, 7.269], [3.125, 7.28, 11.187], [9.86, 3.636, 5.87], [4.069, 10.345, 7.608], [7.378, 8.02, 10.305], [1.974, 1.614, 10.88], [7.011, 3.938, 9.73], [5.864, 7.644, 12.465], [3.89, 1.062, 5.266], [5.192, 7.603, 6.054], [6.011, 1.18, 10.955], [0.737, 4.934, 9.901], [3.257, 5.67, 8.94], [1.668, 6.03, 9.19], [2.062, 2.992, 5.618], [9.553, 6.292, 6.028], [6.739, 4.906, 8.427], [4.602, 10.347, 6.063], [10.162, 10.208, 6.495], [0.714, 2.523, 7.806], [4.682, 3.587, 5.181], [3.867, 2.398, 7.524], [8.118, 8.981, 12.558], [4.414, 6.51, 14.896], [0.279, 1.008, 5.698], [8.872, 2.253, 8.896], [8.499, 8.652, 9.315], [3.622, 2.554, 5.904], [1.754, 7.255, 10.272], [0.168, 5.002, 12.687], [6.762, 8.672, 11.661], [6.201, 0.14, 6.23], [4.479, 6.776, 8.897], [1.528, 8.142, 13.402], [0.521, 1.285, 10.21], [4.22, 1.172, 8.55], [5.077, 1.973, 12.001], [7.399, 4.626, 5.293], [4.439, 8.884, 5.356], [8.222, 4.952, 7.74], [5.248, 6.187, 5.259], [5.971, 10.098, 11.414], [1.017, 6.368, 7.735], [5.783, 4.693, 5.677], [9.318, 7.638, 8.363], [9.395, 3.571, 11.07], [0.413, 4.206, 11.331], [3.532, 5.873, 11.819], [2.944, 5.834, 14.985], [2.324, 0.693, 12.111], [8.778, 4.847, 6.194], [7.522, 1.756, 11.079], [7.301, 9.563, 6.733], [8.658, 9.953, 5.954], [1.674, 3.139, 11.431], [3.067, 1.355, 9.689], [10.303, 7.266, 7.119], [5.607, 1.255, 9.37], [10.142, 0.188, 8.05], [4.367, 7.405, 7.424], [8.215, 2.929, 10.196], [7.586, 9.566, 8.336], [0.325, 8.695, 6.465], [10.347, 1.604, 8.817], [0.586, 2.57, 6.19], [9.205, 0.387, 15.4], [6.732, 8.081, 6.331], [9.545, 9.334, 10.389], [4.247, 7.826, 10.114], [8.256, 9.386, 22.408], [4.756, 6.664, 22.607], [1.257, 8.138, 23.992], [2.65, 8.145, 17.601], [2.998, 1.742, 24.416], [10.003, 0.301, 22.886], [4.75, 4.134, 22.41], [10.003, 5.55, 22.893], [5.967, 9.53, 14.375], [4.758, 8.137, 23.997], [10.006, 5.558, 20.845], [2.64, 2.85, 20.02], [6.504, 0.3, 22.894], [8.131, 7.205, 15.194], [6.502, 1.739, 24.422], [6.076, 2.661, 20.401], [10.006, 9.433, 24.36], [1.254, 6.663, 22.605], [1.09, 9.847, 19.045], [0.97, 6.649, 17.681], [1.253, 1.414, 22.6], [0.792, 4.667, 18.298], [8.25, 2.886, 23.997], [0.641, 8.67, 20.442], [6.594, -0.064, 20.662], [8.439, 4.395, 18.977], [6.188, 7.466, 14.48], [1.497, 9.441, 14.372], [1.251, 2.886, 23.994], [6.51, 9.433, 24.37], [1.808, 6.775, 14.244], [-0.029, 2.929, 20.261], [3.006, 6.994, 24.416], [6.796, 5.292, 20.757], [0.524, 8.228, 16.342], [7.898, 3.239, 20.494], [4.655, 10.02, 20.068], [1.238, 1.293, 19.846], [10.003, 1.739, 24.418], [3.004, 5.55, 22.891], [8.255, 6.664, 22.606], [9.822, 3.193, 17.98], [1.23, 4.59, 20.286], [8.253, 1.417, 22.604], [8.344, 6.299, 19.843], [9.464, 3.726, 16.173], [3.008, 9.436, 24.368], [10.008, 6.991, 24.421], [3.116, 5.296, 20.764], [8.038, 7.857, 17.094], [4.762, 9.384, 22.411], [4.754, 1.413, 22.608], [1.991, 0.318, 16.657], [8.257, 8.137, 23.994], [6.503, 5.549, 22.895], [0.959, 2.001, 17.983], [1.34, 6.978, 19.586], [3.003, 0.3, 22.89], [6.494, 4.182, 24.371], [1.26, 9.385, 22.407], [6.046, 8.06, 16.514], [4.75, 2.888, 23.996], [-0.407, 0.204, 20.802], [9.196, 8.296, 20.056], [8.334, 10.277, 19.747], [8.245, 4.136, 22.413], [6.508, 6.99, 24.422], [1.251, 4.135, 22.411], [4.398, 3.751, 20.208], [9.996, 4.182, 24.367], [2.999, 4.185, 24.368], [7.004, 6.936, 18.536], [8.878, 2.496, 13.721], [2.801, 8.358, 12.388], [4.529, 8.184, 19.626], [4.433, 4.26, 18.302], [3.041, 2.905, 16.68], [7.976, 9.706, 17.861], [8.487, 1.729, 19.101], [2.095, 9.196, 16.272], [4.696, 6.695, 18.018], [8.985, 5.062, 14.28], [4.357, 1.578, 15.448], [6.727, 5.348, 13.807], [3.156, 4.285, 14.559], [4.875, 4.422, 12.84], [0.908, 1.875, 14.622], [4.654, 0.384, 18.319], [2.454, 5.732, 16.544], [9.932, 1.23, 14.134], [10.052, 0.208, 12.647], [2.891, 0.249, 20.785], [9.477, 6.677, 17.91], [4.046, 0.155, 13.407], [5.889, 0.064, 16.456], [3.638, 9.139, 15.472]]}, "run_times": ["melt and quench of 2 cells with the learned potential PET-MAD, 64 runs (168 atoms): 2,134 to 11,784 s each on 4 vCPUs (AMD EPYC, Intel Xeon).", "r²SCAN relaxation, 128 runs (168 atoms): 155 to 1,141 s each on 16 vCPUs (AMD EPYC, Intel Xeon).", "HSE06 single point, 4 runs (168 atoms): 984 to 2,833 s each on 16 vCPUs (AMD EPYC, Intel Xeon)."]}